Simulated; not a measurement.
{"property": "adsorption energy", "adsorbate": "SiCl4", "adsorbate_name": "silicon tetrachloride", "adsorbate_formula": "Cl4Si", "surface": "bare α-Al₂O₃(1-102)", "series": ["Adsorption of the chlorosilanes on bare α-Al₂O₃(1-102), changing the number of Cl", "Adsorption of the compounds MCl4 on bare α-Al₂O₃(1-102), changing the central atom M", "Adsorption of SiCl4 on bare Al₂O₃, changing its form and face", "Adsorption of SiCl4 on α-Al₂O₃(1-102), changing how the surface is ended"], "definition": "The energy of the slab with one adsorbate, less those of the relaxed clean slab and the free adsorbate, so that a negative one means binding. It has no zero-point, thermal or spin–orbit term.", "method": "Plane-wave PAW DFT, with a dipole correction and Gaussian smearing of 0.01 eV, extrapolated to none. r²SCAN+rVV10 relaxed the slabs at a cutoff of 570 eV with the Γ point. rev-vdW-DF2, RPBE-D3, HSE06-D3 and ωB97M-V are self-consistent single points on those structures, at 510 eV (570 for ωB97M-V). D3 is the dftd3 library's, with zero damping for RPBE and Becke–Johnson damping for HSE06. The free adsorbate is in a box, at Γ. The DFT code's cutoffs are the middle of a smooth edge, and its single points have its search for lower electronic states. The slab's runs have no spin, and that with the adsorbate was tested for a magnetic state.", "slab": "The slab was cut from the bulk crystal, with 3 layers of five planes, of which the lowest is held. Its back is bare and relaxed. Its cell has 90 O and 60 Al, and one adsorbate on one side, which is 0.82 per nm².", "search": "The learned potential PET-MAD with D3 and another learned potential proposed poses from 208 starts and 48 further moves. DFT took a few steps in 7 trials, and went on to relax 4. The search was for the whole molecule, and didn't look for its reactions, whose products may lie much lower. Starts were put in contact, so a barrier may lie between the gas and a structure here.", "known_errors": "Against 25 measured energies of small molecules on bare MgO, TiO₂ and ZnO, r²SCAN+rVV10 passed our check. It missed them by 0.12 eV on average (20% of their mean), always binding too strongly, and changes between like cases by 0.08 eV (23%). The other methods' errors in the energies were 9% in rev-vdW-DF2, 17% in RPBE-D3, 24% in HSE06-D3 and 19% in ωB97M-V. None of those adsorbates had Cl or Si, so this case counts as unchecked. In 76 adsorptions of molecules on silicon and, less often, its oxide and nitride, mostly weak ones, the mean differences from our values corrected to CCSD(T) were 8% (0.05 eV) for r²SCAN+rVV10, 10% for rev-vdW-DF2, 12% for ωB97M-V, 15% for RPBE-D3 and 17% for HSE06-D3. In 70 random cases, two searches that were at least as thorough as this one differed by over 0.05 eV in five (by up to 1.2 eV, or about 50%), and in a sixth only one of them found a minimum with the molecule whole. So a lower structure is missed in a few per cent or more. In 25 cases, 1.3 to 2 times the area moved the energy by 0.02 eV on average (1%), and 0.19 at most. In 27 cases on nine crystalline faces, a slab half as thick again moved it by 0.01 eV on average (1%) and 0.08 at most, but on rutile TiO₂(110) the thickness moved it by up to 0.3 eV (12%).", "adsorption_energy_eV": {"r²SCAN+rVV10": -1.97, "rev-vdW-DF2": -1.75, "RPBE-D3": -1.68, "HSE06-D3": -2.24, "ωB97M-V": -2.08}, "agreement": "The 5 functionals agree on the sign. They span 0.56 eV, or 28% of r²SCAN+rVV10's value.", "in_r²SCAN+rVV10": {"geometry": {"about": "A bond here is a distance within 0.4 Å of the sum of two covalent radii, or 0.3 Å with H.", "binding": "Its Si is bonded to 1 O of the surface; 2 of its Cl are each bonded to 1 Al of the surface. Within the slab 1 Al–O bond opened.", "bonds_to_the_surface": {"adsorbate Si (which had bonds to 4 Cl) to surface O (which had bonds to 3 Al)": {"ang": [1.66], "bond_index_ICOBI": [0.72]}, "adsorbate Cl (which had bonds to 1 Si) to surface Al (which had bonds to 5 O)": {"ang": [2.31, 2.33], "bond_index_ICOBI": [0.48, 0.49]}}, "height_of_its_lowest_Cl_over_the_outermost_O_ang": 1.84, "its_most_changed_bonds_free_and_adsorbed_ang": {"Si–Cl": [[2.022, 2.31], [2.022, 2.309], [2.022, 2.056], [2.022, 2.045]]}, "largest_move_in_the_slab_but_for_H_ang": {"O": 0.45}, "shortest_distance_to_its_periodic_images_ang": 6.22}, "parts_of_the_energy_eV": {"straining_the_slab": 1.53, "straining_the_adsorbate": 2.99, "between_its_periodic_images_without_the_slab": 0.0, "joining_the_two_in_those_shapes": -6.49}, "rVV10's_term_within_the_whole_eV": -0.49, "bader_charges_e": {"net_on_the_adsorbate's_atoms": -0.05, "at_its_closest_bonds_before_and_after": {"adsorbate Si (which had bonds to 4 Cl)": [3.03, 3.05], "surface O (which had bonds to 3 Al)": [-1.7, -1.71], "adsorbate Cl (which had bonds to 1 Si)": [-0.76, -0.79], "surface Al (which had bonds to 5 O)": [2.58, 2.59]}}, "dipole_of_the_free_adsorbate_debye": 0.0, "shift_of_the_vacuum_level_on_adsorption_eV": 0.66, "vibrations": {"about": "Harmonic and unscaled. The slab is fixed but for atoms bonded to the adsorbate (unless 6.5 or more times as heavy as their partner), so some modes are partly the slab's. The zero-point change is with all of it fixed. The adsorbed list has only modes with over 12% of their kinetic energy on the adsorbate, so it may lack the Si–O and Al–Cl stretching against the surface, in which mostly the slab's lighter atom moves. Modes against the surface are rough, and those under 100 cm⁻¹ aren't listed.", "free_per_cm": [614, 611, 611, 416, 218, 218, 218, 145, 145], "adsorbed_per_cm": [848, 600, 593, 527, 503, 447, 432, 413, 394, 295, 267, 241, 223, 214, 198, 187, 169, 104], "change_of_zero_point_energy_on_adsorption_eV": 0.03}, "other_relaxed_structures": [{"binding": "Its Si is bonded to 1 O of the surface; 2 of its Cl are each bonded to 1 Al of the surface.", "closest_bonds": ["adsorbate Si (which had bonds to 4 Cl) to surface O (which had bonds to 3 Al), 1.66 Å", "adsorbate Cl (which had bonds to 1 Si) to surface Al (which had bonds to 5 O), 2.31 Å"], "energy_from_the_same_zero_eV": -1.95}, {"binding": "Its Si is bonded to 1 O of the surface; 3 of its Cl are each bonded to 1 Al of the surface.", "closest_bonds": ["adsorbate Si (which had bonds to 4 Cl) to surface O (which had bonds to 3 Al), 1.65 Å", "adsorbate Cl (which had bonds to 1 Si) to surface Al (which had bonds to 5 O), 2.28 Å"], "energy_from_the_same_zero_eV": -1.52}], "structure": {"about": "In Å, from the slab's nearest atom, with z along the outward normal.", "cell_ang": [[10.798, 0.0, 0.0], [0.674, 11.272, 0.0], [0.0, 0.0, 30.0]], "adsorbate": ["Si 0.01 0.14 1.65", "Cl -2.30 0.18 1.56", "Cl -0.08 1.77 2.90", "Cl 0.16 -1.67 2.60", "Cl 2.28 0.47 1.47"], "nearest_atoms_of_the_slab": ["O 0.00 0.00 0.00", "Al -1.77 -0.23 -0.65", "Al 1.60 1.05 -0.68", "O -1.84 -2.04 -0.42", "O 2.28 -0.70 -1.32", "O 4.76 0.24 -0.44", "O 0.60 2.50 -0.41", "O -3.54 -0.46 -1.35", "O -1.84 1.56 -1.33", "O 3.13 1.82 -1.37", "O -4.08 2.10 -0.43", "Al 2.57 -2.50 -0.78", "Al 5.01 2.01 -0.82", "Al -2.71 3.26 -0.80", "Al 3.83 0.14 -2.10", "Al 0.57 -1.03 -2.18"]}}, "orbital_levels_from_the_vacuum_eV": {"about": "A thin slab's edges differ from a thick crystal's, and may be those of either face. An empty level within 1.2 eV of the vacuum is left out.", "r²SCAN+rVV10": {"clean_slab_over_the_whole_zone": {"highest_filled": -6.55, "lowest_empty": -1.76}, "free_adsorbate": {"highest_filled": -8.47, "lowest_empty": -1.39}, "with_the_adsorbate_on_the_mesh": {"highest_filled": -7.16, "lowest_empty": -2.38, "shares_of_those_on_the_adsorbate": [0.01, 0.01]}}, "HSE06": {"clean_slab_over_the_whole_zone": {"highest_filled": -7.35, "lowest_empty": -1.57}, "free_adsorbate": {"highest_filled": -9.15, "lowest_empty": -1.26}, "with_the_adsorbate_on_the_mesh": {"highest_filled": -7.98, "lowest_empty": -2.22, "shares_of_those_on_the_adsorbate": [0.03, 0.01]}}}, "runs_below": "They are those on the slab with its adsorbate, and any that ran out of memory. The references' had like inputs, and are left out with their warnings. The first steps were stopped after six on purpose, which the DFT code can call a failure.", "run_times": ["relaxations with a learned potential, and not DFT (155 atoms): 14 s on one shared H100.", "search for poses with the learned potential PET-MAD-S 1.6.0 and D3 (155 atoms): 1,820 s on 16 vCPUs (AMD EPYC).", "r²SCAN+rVV10 first steps from several poses in the DFT code, 2 runs (155 atoms): 180 to 189 s each on 8 vCPUs (AMD EPYC).", "r²SCAN+rVV10 relaxation, 2 runs (155 atoms): 26 to 92 s each on 8 vCPUs (AMD EPYC).", "r²SCAN+rVV10 forces at displaced structures, for vibrations, in the DFT code (155 atoms): 1,435 s on 8 vCPUs (AMD EPYC).", "r²SCAN+rVV10 single point, 3 runs (155 atoms): 82 to 209 s each on 8 vCPUs (AMD EPYC, Intel Xeon).", "rev-vdW-DF2 and RPBE single points (155 atoms): 62 s on 8 vCPUs (AMD EPYC).", "HSE06 single point (155 atoms): 12 s on one H200.", "ωB97M-V single point (155 atoms): 29 s on one H200."]}